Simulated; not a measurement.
{"formula": "GdIr2", "space_group": "Fd-3m", "property": "relaxed structure and ground state", "method": {"name": "AM05", "program": "VASP 6.6.1", "in_general": "The crystal is relaxed with density functional theory in VASP, a plane-wave PAW code, using AM05, a GGA functional, with spin. DFT starts from a learned potential's guess (PET-MAD or PET-OMat) where that lies near the starting structure, and from the starting structure too where the guess goes far. A few collinear magnetic orders are tried wherever a moment survives, and the relaxation keeps the starting symmetry unless such an order lowers it. All this is at 0 K, for perfectly ordered crystals, without zero-point energy, spin–orbit coupling, a Hubbard U or long-range dispersion forces. VASP gives the energies, forces and stresses, and our own optimiser moves the atoms and the cell, with the stress corrected for the finite cutoff."}, "caution": "Some of these results are doubtful; see the notes after them.", "values": {"volume_Å3_per_atom": 17.58, "density_g_per_cm3": 17.05, "formation_energy_eV_per_atom": -0.74, "band_gap_eV": 0.0, "magnetic_order": "ferromagnetic", "net_spin_moment_μB_per_formula_unit": 7.02, "largest_atomic_spin_moment_μB": 6.96}, "structure": {"origin_choice": 2, "cell": {"a": 7.501}, "sites": [["Gd", "8a", 0.125, 0.125, 0.125], ["Ir", "16d", 0.5, 0.5, 0.5]], "relaxed_in": "AM05", "starting_structure": "a measured one from the Crystallography Open Database", "before_relaxation": {"space_group": "Fd-3m", "origin_choice": 2, "cell": {"a": 7.55}, "sites": [["Gd", "8a", 0.125, 0.125, 0.125], ["Ir", "16d", 0.5, 0.5, 0.5]]}}, "measured": ["Measured at an unlisted temperature: a = 7.550 Å (Compton and Matthias, Acta Crystallographica 12, 651, 1959; COD 2310173). The relaxed volume is 1.9% smaller."], "notes_on_the_results": {"notes": ["Relaxed GdIr₂: space group Fd-3m, 6 atoms in the primitive cell, 17.58 Å³ per atom, 17.05 g/cm³", "Neighbours: Gd has 12 Ir at 3.11 Å and 4 Gd at 3.25 Å. Ir has 6 Ir at 2.65 Å and 6 Gd at 3.11 Å [icosahedron].", "Formation energy: −0.740 eV per atom, from hcp Gd (space group P6_3/mmc, antiferromagnetic in AM05, unlike the real metal) and fcc Ir (space group Fm-3m).", "Magnetism: undecided, since the lowest states are too close to rank with confidence. One has opposed spins and no net moment, and the results here are for another, which is ferromagnetic, with a net moment of 7.02 μB per formula unit (μ₀M = 1.551 T). The moments within atomic spheres, whose radii are about 0.4 of each atom's shortest bond and so grow with it, are Gd 6.96 μB.", "This is the lowest state found from five collinear starts. On the structure relaxed from parallel spins, rougher runs with fewer k-points give the states these energies in meV per Gd, by the share of Gd–Gd pairs that are opposed: parallel, 0; 3/4 at 3.25 Å, +5.2; half at 3.25 Å, +6.0; 1/4 at 3.25 Å, +6.9; all at 3.25 Å, +9.0. With the full k-points, and relaxed only where that promised a gain, the best other state lies 5.3 meV per Gd higher.", "Band gap (AM05): none, so it is a metal. The density of states at the Fermi level, averaged over about 0.1 eV, is 0.47 per eV per atom. Its spin polarisation is 7%, in favour of the majority spin."]}, "run_times": {"this_calculation": ["VASP, AM05 single point, 9 runs (spin-polarised): from 21 s (6 atoms, 4×4×4 k-mesh, light settings) to 5.4 min (12 atoms, 256 k-points) on 16 vCPUs, summing to 22 min.", "The learned potential PET-OMat, finite-difference Hessian to precondition DFT's relaxation (6 atoms): 9 s on 4 vCPUs (AMD EPYC).", "VASP, AM05 relaxation (6 atoms, 6×6×6 k-mesh, spin-polarised, 4 steps): 1.9 min on 16 vCPUs (Intel Xeon).", "VASP, AM05 single point with band energies (6 atoms, 8×8×8 k-mesh, bands at 45 k-points, spin-polarised): 84 s on 16 vCPUs (Intel Xeon).", "Together these used 6.6 vCPU-hours."]}}